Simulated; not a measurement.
{"formula": "BaZnMnF6", "space_group": "P312", "property": "relaxed structure and formation energy", "method": {"name": "r²SCAN+U (U = 1.7 eV on Mn)", "program": "dft", "known_error": "On oxides and halides with a U in our tests, it missed measured formation enthalpies by 0.03 eV per atom and volumes by 1% on average. Its competing phases and elements may have used one too. Put on one zero, their energies agreed within 0.13 meV per atom in nine of ten, but about one magnetic run in fifty ended in another state."}, "notes": ["A learned potential took the relaxation's first steps, and DFT finished it. No distortion of lower symmetry was looked for, except any that an order of spins or orbitals brings, so the crystal may be unstable against one.", "The hull is built from a list of measured and predicted phases of these elements, in the same method. Most of those were relaxed by a learned potential and then loosely by DFT, which in a few left the potential's cell as it was.", "The energies of the metals with a U, and of O₂, F₂ and Cl₂, each have a shift that is fitted to measured formation enthalpies.", "In our tests on fluorides of Cr and Co, the method favoured the metal's higher valence by about 0.2 eV per metal atom, which bears on the energy above the hull.", "The formation energy is relative to bcc Ba, hcp Zn, Mn's fitted energy and F₂'s fitted energy.", "Our list of phases has no other structure of this formula, so none was compared.", "In our tests on five chlorides and bromides, the gap in r²SCAN with a U was up to 1.5 eV too narrow. We have tested no fluoride, whose gap may be several eV too narrow.", "r²SCAN+U can choose the wrong magnetic order, or give one to a crystal that really has none."], "caution": "Some of these results are doubtful; see the notes after them.", "values": {"formation_energy_eV_per_atom": -3.239, "energy_above_hull_meV_per_atom": 29, "band_gap_eV": 3.57, "gap_is_direct": false, "least_direct_gap_eV": 3.62, "density_g_per_cm3": 4.26, "volume_Å3_per_atom": 16.08, "magnetic_order": "ferromagnetic", "kind_of_order_is_decided_in_this_method": false, "net_moment_μB_per_formula_unit": 5.0, "dimensions_of_bonding": 3, "is_polar": false, "nearest_neighbours_Å": {"Zn–F": 2.04, "Mn–F": 2.12, "Ba–F": 2.62}, "neighbours": {"Ba": "6 F at 2.62 Å [BaF₆ octahedron, angles 86 to 96°]", "Zn": "6 F at 2.04 Å [ZnF₆ octahedron, angles 82 to 96°]", "Mn": "6 F at 2.12 Å [MnF₆ octahedron, angles 79 to 96°]", "F": "1 Zn at 2.04 Å, 1 Mn at 2.12 Å (Zn–F–Mn 99°) and 1 Ba at 2.62 Å"}, "shortest_distances_of_other_pairs_Å": {"Zn–Mn": 3.17}, "lowest_mixture_of_other_formulas": [{"formula": "Ba6Zn7F26", "space_group": "C2/m", "share_of_atoms": 0.619, "formation_energy_eV_per_atom": -3.365, "structure_is_from": "the Materials Project"}, {"formula": "MnF2", "space_group": "P4_2/mnm", "share_of_atoms": 0.286, "formation_energy_eV_per_atom": -2.953, "structure_is_from": "the Materials Project"}, {"formula": "BaMnF4", "space_group": "Cmc2_1", "share_of_atoms": 0.095, "formation_energy_eV_per_atom": -3.58, "structure_is_from": "the Materials Project"}], "energy_above_that_mixture_meV_per_atom": 29}, "structure": {"cell": {"a": 5.486, "c": 5.552}, "sites": [["Ba", "1a", 0, 0, 0], ["Zn", "1d", "1/3", "2/3", 0.5], ["Mn", "1f", "2/3", "1/3", 0.5], ["F", "6l", 0.0111, 0.3799, 0.293]], "relaxed_in": "r²SCAN+U (U = 1.7 eV on Mn)", "before_relaxation": {"source": "a calculated one from the Alexandria database", "space_group": "P312", "cell": {"a": 5.581, "c": 5.602}, "sites": [["Ba", "1a", 0, 0, 0], ["Zn", "1d", "1/3", "2/3", 0.5], ["Mn", "1f", "2/3", "1/3", 0.5], ["F", "6l", 0.0093, 0.3782, 0.2922]]}}, "notes_on_the_results": {"notes": ["The lowest orders that were compared lie within 1 meV per magnetic atom of each other, so in this method the crystal would order only below about 10 K, if at all, unless other pairs of spins couple more strongly.", "Through its 6 F, Ba shares corners with 6 Zn and 6 Mn. Through its 6 F, Zn shares edges with 3 Mn, and corners with 6 Ba. Through its 6 F, Mn shares edges with 3 Zn, and corners with 6 Ba.", "The magnetic order is undecided, since the lowest states are too close to rank with confidence.", "The gap depends on the order: in r²SCAN+U and on the same k-points, another state, with opposed spins and no net moment, has a gap that is 0.14 eV wider.", "Occupations of the d shells' natural orbitals, out of 1 for each spin, with U = 1.7 eV on Mn: Mn, majority 1.00 × 5 and minority 0.07 × 2, 0.03 × 2, 0.02.", "The band gap is indirect, from a point near k = (0.66, −0.32, 0.12) to Γ. Both edges of the gap belong to the majority spin. The least direct gap within one spin lies at Γ. Here k is in the reciprocal axes of the conventional cell."]}, "run_times": {"relaxation_and_ground_state": ["The learned potential PET-OMat, first guess at the structure, which DFT may not use (9 atoms): 13 s on 4 vCPUs (Intel Xeon).", "r²SCAN+U single point, 7 runs (spin-polarised): from 21 s (18 atoms, 32 k-points, light settings) to 66 s (9 atoms, 7×7×7 k-mesh) on 4 vCPUs (AMD EPYC), summing to 4.4 min.", "r²SCAN+U single point (18 atoms, 196 k-points, spin-polarised): 19 s on 16 vCPUs (AMD EPYC).", "r²SCAN+U relaxation (9 atoms, 4×4×4 k-mesh, spin-polarised, 5 steps): 18 s on 4 vCPUs (AMD EPYC).", "r²SCAN+U single point with band energies (9 atoms, 392 k-points, bands at 66 k-points, spin-polarised): 17 s on 16 vCPUs (AMD EPYC).", "r²SCAN+U single point with band energies (9 atoms, 392 k-points, bands at 15 k-points, spin-polarised): 38 s on 4 vCPUs (AMD EPYC).", "Together these used 32 vCPU-minutes."]}}